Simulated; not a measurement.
{"formula": "TmCd", "space_group": "Pm-3m", "property": "relaxed structure and ground state", "method": {"name": "RPBE", "program": "our DFT code", "in_general": "The crystal is relaxed with density functional theory in our DFT code, a plane-wave PAW code, using RPBE, a GGA functional, with spin. DFT starts from a learned potential's guess (PET-MAD or PET-OMat) where that lies near the starting structure, and from the starting structure too where the guess goes far. A few collinear magnetic orders are tried wherever a moment survives, and the relaxation keeps the starting symmetry unless such an order lowers it. All this is at 0 K, for perfectly ordered crystals, without zero-point energy, spin–orbit coupling, a Hubbard U or long-range dispersion forces.", "caveats": ["Holding 4f in the core can leave false steps in formation energy against La and Lu, which keep it in the valence. We haven't measured them in RPBE. A frozen 4f shell overstates the lanthanides' contraction. In our r²SCAN tests against measured cells, insulators' volumes were typically 2% too large with Pr or Nd and 1 to 2% too small with Dy to Tm, against 0.5% too large with Y, La or Lu.", "Our PAW files hold the 4f electrons of Tm in the core, as those of a trivalent ion, so its 4f moments and levels are left out unless a method treats that shell by name."]}, "notes": ["Tm is calculated as trivalent, with its 4f electrons held in the core, so their moment and levels are left out. Its PAW file is pslibrary's, regenerated by Quantum ESPRESSO 7.5's atomic code with an added f projector that was set by agreement with VASP.", "Holding 4f in the core can leave false steps in formation energy against La and Lu, which keep it in the valence. We haven't measured them in RPBE. A frozen 4f shell overstates the lanthanides' contraction. In our r²SCAN tests against measured cells, insulators' volumes were typically 2% too large with Pr or Nd and 1 to 2% too small with Dy to Tm, against 0.5% too large with Y, La or Lu."], "values": {"volume_Å3_per_atom": 26.25, "density_g_per_cm3": 8.9, "formation_energy_eV_per_atom": -0.299, "band_gap_eV": 0.0, "magnetic_order_without_4f_moments": "none"}, "structure": {"cell": {"a": 3.744}, "sites": [["Tm", "1a", 0, 0, 0], ["Cd", "1b", 0.5, 0.5, 0.5]], "relaxed_in": "RPBE", "starting_structure": "a measured one from the Crystallography Open Database", "before_relaxation": {"space_group": "Pm-3m", "cell": {"a": 3.645}, "sites": [["Tm", "1a", 0, 0, 0], ["Cd", "1b", 0.5, 0.5, 0.5]]}}, "measured": ["Measured at an unlisted temperature: a = 3.645 Å (Dopovidi Akademii Nauk Ukrains'koi RSR, page 1025, 1966; COD 1524774). The relaxed volume is 8.4% larger."], "notes_on_the_results": {"notes": ["Relaxed TmCd: space group Pm-3m, 2 atoms in the primitive cell, 26.25 Å³ per atom, 8.90 g/cm³", "Neighbours: Tm has 8 Cd at 3.24 Å and 6 Tm at 3.74 Å. Cd has 8 Tm at 3.24 Å and 6 Cd at 3.74 Å.", "Formation energy: −0.299 eV per atom, from hcp Tm (space group P6_3/mmc) and hcp Cd (space group P6_3/mmc).", "Magnetism: no moments. No lower state came from starting with parallel or opposed spins. Tm's 4f moment is left out, since its 4f electrons are held in the core.", "Band gap (RPBE): none, so it is a metal. The density of states at the Fermi level, averaged over about 0.1 eV, is 0.83 per eV per atom."]}, "run_times": {"this_calculation": ["The learned potential PET-OMat, first guess at the structure, which DFT may not use (2 atoms): 10 s on 4 vCPUs (Intel Xeon).", "Our DFT code, RPBE single point, 9 runs: from 1 s (2 atoms, 1,024 k-points, light settings) to 8 s (4 atoms, 512 k-points, spin-polarised, light settings) on 4 vCPUs, summing to 35 s.", "Our DFT code, RPBE relaxation, 2 runs (2 atoms): 11 s (4,000 k-points, 4 steps) and 13 s (2,048 k-points, 7 steps) on 4 vCPUs (Intel Xeon).", "Our DFT code, RPBE single point with band energies (2 atoms, 864 k-points, bands at 146 k-points): 3 s on 4 vCPUs (Intel Xeon).", "Together these used 4.8 vCPU-minutes."]}}